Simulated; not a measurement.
{"formula": "ScHfZn", "space_group": "I4mm", "property": "plasma frequency and Fermi velocity", "method": {"name": "r²SCAN", "program": "The DFT code and BoltzTraP2 26.3.1", "known_error": "In our tests on 28 metals, its plasma frequencies missed the measured ones by 13% in the median and were mostly too high, most of all in the magnets Fe and FeSn, at 1.7 and 2.6 times the measured."}, "notes": ["BoltzTraP2 interpolated the bands from 840 irreducible k-points. The sums over the Fermi surface are at 300 K, without spin–orbit coupling. The plasma frequency is Drude's, unscreened. All electrons are taken to have one mean free path λ, which isn't calculated. Correlations that make electrons heavier are left out."], "structure": {"cell": {"a": 3.168, "c": 11.871}, "sites": [["Sc", "2a", 0, 0, 0], ["Hf", "2a", 0, 0, 0.3149], ["Zn", "2a", 0, 0, 0.6596]], "relaxed_in": "r²SCAN", "starting_structure": "a calculated one from the Alexandria database"}, "values": {"plasma_frequency_eV": 3.18, "rms_fermi_velocity_1e5_m_per_s": 2.96, "resistivity_times_mean_free_path_1e-16_ohm_m2": 15.5, "lowest_plasma_frequency_eV": 2.04, "highest_plasma_frequency_eV": 3.61, "resistivity_times_mean_free_path_along_best_axis_1e-16_ohm_m2": 12.1, "resistivity_times_mean_free_path_along_worst_axis_1e-16_ohm_m2": 34.5}, "ground_state": {"method": "r²SCAN", "program": "dft", "energy_above_hull_meV_per_atom": 75, "magnetic_order": "none"}, "notes_on_the_results": {"notes": ["The plasma frequency is 3.61 eV in the ab plane and 2.04 along c, with a root mean square of 3.18. On their own k-mesh, these sums have 0.87 states per eV and atom at the Fermi level.", "The resistivity times λ is 12.1 × 10⁻¹⁶ Ω m² in the ab plane and 34.5 along c, with a harmonic mean of 15.5."]}, "run_times": {"this_property": ["r²SCAN single point with band energies, 5 runs (3 atoms, 800 k-points): from 14 s (bands at 157 k-points) to 22 s (bands at 840 k-points) on 4 vCPUs (AMD EPYC), summing to 92 s.", "BoltzTraP2, band interpolation and Boltzmann transport, 3 runs (3 atoms, 4 bands): from 4 s (157 irreducible k-points) to 7 s (840 irreducible k-points) on 4 vCPUs (AMD EPYC), summing to 15 s.", "Together these used 7.1 vCPU-minutes."]}}